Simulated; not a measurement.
{"title": "A matched pair for the selective deposition of HfO₂: Hf(MeCp)₂Me₂, with no inhibitor, on Pt(111) and on SiO₂", "precursor": "Hf(MeCp)₂Me₂ [dimethylbis(methylcyclopentadienyl)hafnium]", "series": ["Selective deposition: Hf(MeCp)₂Me₂ [dimethylbis(methylcyclopentadienyl)hafnium], with no inhibitor, on two surfaces. The first is each member in turn, and the second is amorphous SiO₂ with 4.1 OH per nm²", "Selective deposition: each precursor, with no inhibitor, on two surfaces. The first is bare Pt(111), and the second is amorphous SiO₂ with 4.1 OH per nm²"], "method": "Plane-wave PAW DFT, on periodic slabs. Learned potentials quenched any glass and proposed the poses and paths, and r²SCAN+rVV10 refined the lowest, so it gives the structures, bond lengths and charges. The other functionals' energies are single points on those structures, with hybrids only where the slab has a gap. A lower pose or path may exist, and only a few sorts of first reaction were searched.", "known_errors": "Such calculations failed our test of whether they predict a measured selectivity. A kinetic rule, which we fixed beforehand, turned their energies into a call of growth on one surface, on the other, or with no selectivity. It was right for 22 of 50 published cases (44%), where always saying “no selectivity” is right for 25. Of the 25 selective cases it got 6 and had 3 backwards, and it called 9 of the other 25 selective. Where all the functionals agreed it was right for 19 of 38. On 24 further cases it got 11, as does that same guess. This tests the slabs, the energies and that rule together, and says nothing of any one energy's accuracy. The simpler comparisons of rates that are given here weren't tested themselves, and neither they nor the methods' agreement should be read as a forecast of whether or where a film grows. Each surface is one small, ideal patch, which is taken to stay as it is. A rate is that of the most reactive site that was found, however scarce, so a face with few such sites can seem as reactive as one with many. Steps, grain boundaries, dirt, later reactions, the precursor's decomposition in the gas and the growth of nuclei are left out, so a ratio of first steps' rates isn't a film's selectivity. This method's transition states missed our check against measurements: r²SCAN+rVV10 put 18 of 19, mostly of small molecules on silicon and metals, lower against the gas than experiments do, and was off by 0.38 eV on average (76% of their mean size, or 3.7 decades in a rate at 250 °C), and rev-vdW-DF2 by 0.30 eV (59%). A second check judged r²SCAN+rVV10's mean errors by pass marks that we fixed beforehand. Its measurements are mostly of small molecules, and its desorptions mostly of weakly bound ones, near 200 K. The 55 free-energy barriers to desorption from metals were 22% off, mostly too high, which passes, but is no better than guessing one value for all (rev-vdW-DF2 was 30% off, mostly too low, and misses). Without Au and Ag r²SCAN+rVV10's error is 32%, which would miss. The 31 on bare oxides and graphite were 18% off, which passes (rev-vdW-DF2 was 29% off, and misses). The 20 prefactors of desorption were 1.5 decades off, mostly too high, which only just passes, but is no better than guessing one value for all. The 16 free-energy barriers to a first reaction on metals were 26% off, mostly too low, which misses (rev-vdW-DF2 was 26% off, mostly too low, and misses). The 14 free-energy barriers to a layer's decomposition on metals were 51% off, mostly too high, which misses, and is no better than guessing one value for all (rev-vdW-DF2 was 50% off, and misses). The worst was four times too high, in a perfect layer that left its fragments no free site, and 3 more layers gave no value. The 10 chances that a precursor reacts at a collision were 4.2 decades off, too high in 8, which misses, and is no better than guessing one value for all (rev-vdW-DF2 was 4.0 decades off, too high in 8, and misses). About half of those references are our estimates from the dose that saturates a face, whereas the calculation is for its best site. The 12 chances that H₂ or CH₄ reacts at a collision with a metal were 1.6 decades off, too high in 12, which passes (rev-vdW-DF2 was 1.0 decades off, too high in 10, and passes). The 43 full layers' densities were 27% off, which misses. On metals the outcome was right for 42 of 43 molecules that react on heating, and 18 of 27 that leave whole, which misses. Another 5 of its slowest cases hadn't ended. No rate was checked for a precursor of Mo, Ru or Hf, on a native oxide, or for any precursor on a layer. The SiO₂ slab isn't in its lowest form. The values here count from the slab as it was prepared, unless they say otherwise.", "definitions": "Energies are electronic ones, in eV, with no zero-point term. A binding energy, a top and a reaction energy count from the surface and the molecule apart, and are negative where they lie lower. A reaction's top is its highest saddle, or what stands in for one, and its products may lie higher still. Its barrier is that top above the whole molecule's bound state, as it's given. No barrier was searched between that state and the gas or a path's start, so the desorption barrier is taken as the binding's size. A reaction's values are those of the site where its path was followed, and its product may lie lower at another. A table of the fastest reaction's rates takes each method's own fastest at each temperature. A star marks what is bound to the surface, and ·H a molecule or ligand that has taken up a hydrogen.", "rates": {"about": "Rates are by transition-state theory, from each named method's energies on r²SCAN+rVV10's structures, with a value for each temperature. The spread is the range of the methods' logarithms. rev-vdW-DF2 and optB88-vdW are close kin, so their agreement shows little. Gases are ideal, with their translation, rigid rotation, symmetry number and spin. Calculated vibrations are r²SCAN+rVV10's harmonic ones, of the whole molecule and of the surface's light atoms that it engages. A small imaginary one counts as real, and any under 50 cm⁻¹ is raised to that. Estimated vibrations come from a rule of ours, which turns a gas's rigid motions into soft vibrations and is fitted to calculated ones, so their prefactors are only typical ones. On 919 calculated states, most of them outside that fit, it misses the free energy's thermal part by 12% on average (about 13-fold in a rate at 280 °C), and by far more with bulky ligands, so it's shifted to match a like calculated state where there is one. Every site is taken to cover 0.2 nm², to match the calculated one, to ignore its neighbours and to trap each molecule that strikes it while it's empty. Desorption follows from that by detailed balance. “At once” marks a constant over kT/h, about 10¹³ s⁻¹, where this theory fails and no spread is given. A reaction's rate is how fast an unreacted site is converted for good, if that were its only reaction. A product can fall back until its by-product leaves, or until a further step uses it up, which is assumed to take a second. Only the time that a site spends unreacted is counted, so a rate can exceed that step's. An H atom that splits off an arriving molecule on a metal is assumed not to return. The rate includes the wait for a molecule, so it can't exceed the collisions, and methods that all reach that limit may still differ on the barrier. Tunnelling, other conformers and a weakly bound molecule's free gliding are left out, so the spread isn't the whole error. These are single steps on an ideal face, and not rates of growth.", "celsius": [150, 250, 350], "pressures_Pa": {"precursor": 10}}, "surfaces": {"Pt(111)": {"is": "bare Pt(111)", "work_function_eV": {"r²SCAN+rVV10": 5.82}}, "SiO₂": {"is": "amorphous SiO₂ with 4.1 OH per nm²", "note": "This is one patch of 1.5 nm² of one glass, whose sites differ from each other and from other patches'. It has strained small rings, and hollows about 5 Å deep.", "slab's_band_edges_from_the_vacuum_eV": {"r²SCAN+rVV10": {"highest_filled": -8.15, "lowest_empty": -1.93}, "HSE06-D3(BJ)": {"highest_filled": -9.09, "lowest_empty": -1.75}}}}, "precursor_on_the_clean_surfaces": {"Pt(111)": {"cell": "1.07 nm², 64 atoms before the gas, 3×3 k-points and 570 eV", "doubts": ["Some of these results are doubtful; see the notes after them."], "whole_molecule": {"shortest_distances_Å": {"its Hf to the face's Pt": 2.84, "its C to the face's Pt": 2.09}, "its_most_stretched_bond": "Hf–C, by 17%", "bader_charge_of_the_bound_molecule_e": 0.81, "binding_energy_eV": {"r²SCAN+rVV10": -2.34, "rev-vdW-DF2": -1.78, "optB88-vdW": -1.86, "spread": "0.56 eV (24%)"}, "vibrations": "calculated", "desorption": {"log10_prefactor_per_second_at_250_C": 19.8, "log10_rate_constant_per_second": {"r²SCAN+rVV10": [-6.8, -1.7, 1.8], "rev-vdW-DF2": [0.0, 3.8, 6.3], "optB88-vdW": [-1.0, 3.0, 5.7], "spread": [6.8, 5.5, 4.5]}}}, "fastest_reaction_by_r²SCAN+rVV10_at_250_C": {"equation": "Hf(MeCp)₂Me₂ → Hf(MeCp)Me₂* + MeCp*", "doubts": ["Some of these results are doubtful; see the notes after them."], "sort": "scission of its Hf–MeCp bond", "lengths_at_its_top_Å": {"Hf–C, parting": 3.31}, "bader_charge_of_the_gas's_atoms_at_its_end_e": 0.99, "reaction_energy_eV": {"r²SCAN+rVV10": -4.16, "rev-vdW-DF2": -3.32, "optB88-vdW": -3.18, "spread": "0.98 eV (24%)"}, "vibrations": "calculated", "log10_prefactor_per_second_at_250_C": 12.5, "notes_on_the_results": {"doubts": ["One of its bonds parts where no saddle was located, so its saddle is that of another stage.", "On its path the molecule comes near its periodic image, so the values include that contact.", "Its reaction energy is that of a lower form of the product, to which no way was calculated."]}}, "other_reactions": [{"equation": "Hf(MeCp)₂Me₂ → Hf(MeCp)₂Me* + Me*", "r²SCAN+rVV10": {"reaction_energy_eV": -3.32}}, {"equation": "Hf(MeCp)₂Me₂ → C₁₄H₁₉Hf* + H*, by C–H scission", "doubts": ["Some of these results are doubtful; see the notes after them."], "r²SCAN+rVV10": {"reaction_energy_eV": -2.7}, "notes_on_the_results": {"doubts": ["Another proposed path, which might be lower, came to nothing in DFT."]}}], "notes_on_the_results": {"doubts": ["The lowest pose, at -2.60 eV in r²SCAN+rVV10, has one of the molecule's own bonds open. It isn't taken as the bound molecule, as a reaction's path opens such a bond on its way. That can be easy, and a molecule that settles in that pose is held more firmly, and may face higher barriers, than is given.", "The program warned of the electronic state or energy of the bound molecule (unconfirmed nonmagnetic state)."]}}}, "comparison": {"about": "These are calculated steps on ideal slabs, and no forecast of whether or where a film grows, even where the methods agree. A rule that we built on such steps called 22 of 50 published cases of selective deposition rightly (44%), where always saying “no selectivity” gets 25. What follows comes from the same states as the rates above. The precursor's uptake is how often an empty site gains it for at least a second. Where the bound molecule stays that long, every collision is assumed to count, less any that a calculated saddle before that state turns back. Otherwise it's the collisions times the chance of its likeliest reaction that leaves its central atom there. It has a range where a product can fall back or carry that atom off, or where the whole molecule, if it ignored its neighbours, would fill most sites but leaves within a second, as the further step that uses that state up takes a second or no time. Where r²SCAN+rVV10 has a by-product leave within that second, its calculated exit is the further step, and gives no range.", "log10_of_the_precursor's_uptake_on_Pt(111)_over_that_on_SiO₂": {"r²SCAN+rVV10": [0.7, 1.7, 2.4], "rev-vdW-DF2": [1.4, 2.3, 2.9], "optB88-vdW": [0.0, 0.1, 0.4], "spread": [1.4, 2.2, 2.5]}, "at_250_C": "By r²SCAN+rVV10, on Pt(111) the precursor binds by 2.3 eV and stays, and is assumed to be taken up at every collision, which is an upper limit, as any barrier on its way in is left out. On SiO₂ the precursor is taken up by reacting (O–H* + Hf(MeCp)₂Me₂ → O–Hf(MeCp)₂Me* + CH₄), at about 10^2 s⁻¹. Its calculated uptake is at least tenfold faster on Pt(111) by r²SCAN+rVV10 and rev-vdW-DF2, but within tenfold on the two by optB88-vdW. It's over 1 s⁻¹ on both by all 3 methods."}, "run_times": {"about": "Measured hours of all the calculations that this pair draws on, most of which other records share. A card is a GPU.", "programs": ["dft", "dft", "PET-MAD-S 1.6.0", "dft-python", "simple-dftd3 1.7"], "r²SCAN+rVV10": {"core_hours": 1362.83, "card_hours": 0.21}, "rev-vdW-DF2": {"core_hours": 107.11}, "optB88-vdW": {"core_hours": 59.08}, "HSE06-D3(BJ)": {"core_hours": 1.34, "card_hours": 0.05}, "ωB97M-V": {"core_hours": 5.69, "card_hours": 0.12}, "searches, and other runs": {"core_hours": 251.08, "card_hours": 0.08}}}